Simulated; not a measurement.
{"formula": "AgHg2AlTe4", "space_group": "I-42m", "property": "point defect", "of": {"defect": "Al on Hg's site"}, "method": {"name": "r²SCAN+rVV10 supercell at one k-point, searched from several starting structures in PBEsol, corrected for its size, and set against HSE06's band edges", "program": "VASP 6.6.1, with our DFT code for the band edges and the permittivity, and pydefect 0.10.1 for the correction", "known_error": "This sort of defect wasn't checked systematically, but donors' levels deeper than 0.1 eV were 0.4 eV from measured ones on average, and anion vacancies' 0.6 eV; formation energies were 0.5 eV off for Schottky and Frenkel pairs, nearly all in halides, and a like calculation of neutral oxygen vacancies was 0.8 eV off."}, "notes": ["Charges from +1 to −1 were calculated, in a supercell of 48 atoms whose images lie 11.9 Å apart. There, at one mean-value k-point, away from Γ, VASP relaxed nine defect structures with PBEsol, and then, with r²SCAN+rVV10, the best at each charge that the defect held. A relaxation stops, often at its first step in the second functional, once it is predicted to gain under 4 meV more in the first or 8 meV in the second, and that gain is counted. One that runs out of steps may have up to 50 meV left. The size correction (after Kumagai and Oba) uses a static permittivity of 14.5 to 18.3 by axis.", "Only the nearest neighbours are listed, so longer bonds may be left out.", "The remaining notes are on the crystal's structure and ground state.", "The ground state's two gaps alone don't show whether spin–orbit coupling has inverted the bands.", "r²SCAN+rVV10 puts Cu's and Ag's filled d levels too high, so such a compound's gap is typically 0.6 to 1.1 eV too narrow, and can close.", "With spin–orbit coupling a gap in r²SCAN+rVV10 is usually too narrow, unless the bands are inverted, so it needn't be nearer the real one than the gap without."], "caution": "Some of these results are doubtful; see the notes after them.", "values": {"host_band_gap_eV": 0.97, "stable_charges": [1, 0], "transition_levels": [{"charges": "+1/0", "above_valence_band_eV": 0.96, "below_conduction_band_eV": 0.0, "kind": "shallow donor"}], "formation_energy_with_fermi_level_at_valence_band_top_eV": {"+1": -0.36, "0": 0.61}, "formation_energy_with_fermi_level_in_mid_gap_eV": 0.13, "growth_for_these_energies": {"favours_the_defect": "most", "chemical_potentials_from_elements_at_0_K_eV": {"Al": -0.97, "Hg": -0.01}, "in_equilibrium_with": ["solid HgTe from the Materials Project", "solid AgAlTe₂ from the Materials Project", "solid Ag₃Hg from the Materials Project", "solid HgAl₂Te₄ from the Materials Project"]}, "opposite_growth": {"chemical_potentials_from_elements_at_0_K_eV": {"Al": -1.47, "Hg": -0.32}, "in_equilibrium_with": ["elemental Te", "solid HgTe from the Materials Project", "solid AgAlTe₂ from the Materials Project", "solid Ag₂Te from the Materials Project"], "adds_to_formation_energy_eV": 0.19}}, "structure": {"cell": {"a": 6.433, "c": 12.531}, "sites": [["Ag", "2a", 0, 0, 0], ["Hg", "4d", 0, 0.5, 0.25], ["Al", "2b", 0, 0, 0.5], ["Te", "8i", 0.2401, 0.2401, 0.3834]], "relaxed_in": "r²SCAN+rVV10", "starting_structure": "a calculated one from the Alexandria database"}, "ground_state": {"method": "r²SCAN+rVV10", "program": "our DFT code", "energy_above_hull_meV_per_atom": 2, "magnetic_order": "none"}, "notes_on_the_results": {"notes": ["Aligned by the mean electrostatic potential, HSE06's valence-band top lies 0.25 eV below r²SCAN+rVV10's, and its conduction-band bottom 0.19 eV above r²SCAN+rVV10's, whose gap is 0.53 eV with the supercell's settings. These values leave out spin–orbit coupling, which narrows the ground state's gap by 0.21 eV. Unless it is said below, a deep level stays put while those edges move, so its depth changes by that edge's shift.", "The level (+1/0) is shallow: no deeper state of its electron was found by a search that began in PBEsol, and a hydrogen-like model with a calculated band mass of 0.084 free-electron masses binds it by under 0.01 eV.", "At a charge of +1, it has 4 Te at 2.65 Å, where Hg had 4 Te at 2.82 Å.", "These energies put the crystal 2 meV per atom above its competing phases of other formulas, which is within the functional's error, so it is taken as level with them, which narrows the chemical potentials' range or fixes them.", "At a charge of −1 the extra electrons spread widely from each of the search's usual starting structures that settled in PBEsol, whose conduction band lies too low. So three distorted starting structures were relaxed again at a k-point where that band lies 0.42 eV higher. The lowest structure that kept those electrons localised was relaxed in r²SCAN+rVV10 at the usual k-point, and kept them there too.", "With the Fermi level at the valence-band top, the formation energy is 3.08 eV at a charge of −1. By these runs that charge is never stable, and in a larger cell the defect may not keep it.", "With the Fermi level less than 0.36 eV above the valence-band top its energy is below zero, so it would form until it had pushed the Fermi level back."]}, "run_times": {"this_property": ["Our DFT code, r²SCAN single point, 2 runs (8 atoms): 5 s (32 k-points) and 15 s (147 k-points) on 4 vCPUs (AMD EPYC).", "Our DFT code, r²SCAN single point with band energies, 3 runs (8 atoms): from 11 s (75 k-points, bands at 4 k-points) to 24 s (5×5×5 k-mesh, bands at 61 k-points) on 4 vCPUs (AMD EPYC), summing to 50 s.", "Our DFT code, HSE06 single point with band energies (8 atoms, 75 k-points, bands at 2 k-points): 68 s on 16 vCPUs (AMD EPYC).", "Our DFT code, HSE06 single point (8 atoms, 75 k-points): 53 s on 16 vCPUs (AMD EPYC).", "Our DFT code, r²SCAN DFPT Γ-point phonons, permittivity and Born charges with their ground state (8 atoms, 147 k-points, further k-points of its own for the field's response): 84 s on 16 vCPUs (AMD EPYC).", "pydefect, finite-size charge corrections, 11 runs: 2 to 4 s each on 4 vCPUs (AMD EPYC), summing to 27 s.", "Its runs, timed or not, include those on the perfect crystal, and any on an element, but not those behind its hull of competing phases."]}}